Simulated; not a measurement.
{"formula": "La2TiGe6", "space_group": "Fm-3m", "property": "relaxed structure and formation energy", "method": {"name": "r²SCAN", "program": "dft", "known_error": "On alloys and other crystals with few anions or none in our tests, it missed measured formation enthalpies by 0.05 eV per atom and volumes by 1.5% on average. Its competing phases and elements may have used any of our builds. Put on one zero, their energies agreed within 0.13 meV per atom in nine of ten, but about one magnetic run in fifty ended in another state."}, "notes": ["A learned potential took the relaxation's first steps, and DFT finished it. No distortion of lower symmetry was looked for, except any that an order of spins or orbitals brings, so the crystal may be unstable against one.", "The hull is built from a list of measured and predicted phases of these elements, in the same method. Most of those were relaxed by a learned potential and then loosely by DFT, which in a few left the potential's cell as it was.", "In our tests the cohesive energies of 22 transition metals missed by 0.4 eV per atom on average, and a compound carries its elements' errors in proportion.", "The states at the Fermi level are averaged over about 0.1 eV.", "Our list of phases has no other structure of this formula, so none was compared."], "structure": {"cell": {"a": 9.081}, "sites": [["La", "8c", 0.25, 0.25, 0.25], ["Ti", "4a", 0, 0, 0], ["Ge", "24e", 0.2881, 0, 0]], "relaxed_in": "r²SCAN", "before_relaxation": {"source": "a calculated one from the Alexandria database", "space_group": "Fm-3m", "cell": {"a": 9.113}, "sites": [["La", "8c", 0.25, 0.25, 0.25], ["Ti", "4a", 0, 0, 0], ["Ge", "24e", 0.2864, 0, 0]]}}, "values": {"formation_energy_eV_per_atom": -0.55, "energy_above_hull_meV_per_atom": 136, "cohesive_energy_eV_per_atom": 4.53, "band_gap_eV": 0.0, "states_at_fermi_level_per_eV_per_atom": 0.64, "unenhanced_sommerfeld_coefficient_mJ_per_K2_per_mol_of_atoms": 1.51, "density_g_per_cm3": 6.75, "volume_Å3_per_atom": 20.8, "magnetic_order": "none", "dimensions_of_bonding": 3, "is_polar": false, "nearest_neighbours_Å": {"Ti–Ge": 2.62, "La–Ge": 3.23}, "neighbours": {"La": "12 Ge at 3.23 Å [distorted cuboctahedron]", "Ti": "6 Ge at 2.62 Å [octahedron]", "Ge": "1 Ti at 2.62 Å, 4 Ge at 2.72 Å and 4 La at 3.23 Å"}, "shortest_distances_of_other_pairs_Å": {"La–Ti": 3.93}, "lowest_mixture_of_other_formulas": [{"formula": "LaTiGe3", "space_group": "P6_3/mmc", "share_of_atoms": 0.556, "formation_energy_eV_per_atom": -0.778, "structure_is_from": "the Materials Project"}, {"formula": "La6Ge11", "space_group": "P2_1/c", "share_of_atoms": 0.315, "formation_energy_eV_per_atom": -0.808, "structure_is_from": "the Materials Project"}, {"formula": "Ge", "share_of_atoms": 0.13}], "energy_above_that_mixture_meV_per_atom": 136}, "notes_on_the_results": {"notes": ["The formation energy is relative to double hcp La, ω-Ti (lower in r²SCAN than its usual form) and diamond Ge.", "No lower state came from starting with parallel or opposed spins."]}, "run_times": {"relaxation_and_ground_state": ["The learned potential PET-MAD, first guess at the structure, which DFT may not use (9 atoms): 9 s on 4 vCPUs (AMD EPYC).", "r²SCAN single point, 6 runs (9 atoms): from 3 s (6×6×6 k-mesh, light settings) to 6 s (6×6×6 k-mesh, spin-polarised, light settings) on 4 vCPUs (AMD EPYC), summing to 30 s.", "r²SCAN single point, 2 runs (18 atoms, 108 k-points, spin-polarised, light settings): 5 to 12 s each on 16 vCPUs.", "r²SCAN relaxation (9 atoms, 6×6×6 k-mesh, 5 steps): 6 s on 4 vCPUs (AMD EPYC).", "r²SCAN single point with band energies (9 atoms, 6×6×6 k-mesh, bands at 51 k-points): 6 s on 4 vCPUs (AMD EPYC).", "Together these used 7.9 vCPU-minutes."]}}